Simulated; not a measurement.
{"formula": "CoSb2O6", "space_group": "P4_2/mnm", "property": "sound speeds, the Debye temperature, and rough estimates of the thermal conductivity", "method": {"name": "Christoffel's equation for sound, starting from the crystal as relaxed in r²SCAN+D3", "program": "dft", "in_general": "The elastic constants, from strained cells in the ground state's own method, give the speeds and the Debye temperature. Cahill's model gives the conductivity of a glass, and Slack's formula a rough one for the crystal, with no scattering calculated and the anharmonicity guessed from Poisson's ratio. In our test on 51 measured crystals, with r²SCAN's elastic constants, Slack's was typically off by a factor of 2.6, either way. The ground state's own program gives the stresses. Our own scripts fit the elastic constants to them, and apply the published formulas."}, "values": {"longitudinal_sound_speed_of_a_polycrystal_in_km/s": null, "shear_sound_speed_of_a_polycrystal_in_km/s": null, "Debye_mean_of_the_sound_speeds_in_km/s": null, "highest_sound_speed_in_any_direction_in_km/s": null, "lowest_sound_speed_in_any_direction_in_km/s": null, "acoustic_impedance_of_a_polycrystal_in_MRayl": null, "Debye_temperature_from_the_elastic_constants_in_K": null, "least_lattice_thermal_conductivity_at_300_K_by_Cahill's_model_in_W/(m_K)": null, "lattice_thermal_conductivity_at_300_K_by_Slack's_formula_in_W/(m_K)": null}, "structure": {"cell": {"a": 4.648, "c": 9.311}, "sites": [["Co", "2a", 0, 0, 0], ["Sb", "4e", 0, 0, 0.3324], ["O", "4f", 0.3087, 0.3087, 0], ["O", "8j", 0.302, 0.302, 0.3277]], "relaxed_in": "r²SCAN+D3", "starting_structure": "a measured one from the Crystallography Open Database"}, "notes_on_the_results": {"notes": ["Sound, from the elastic constants by the DFT code's r²SCAN+D3: not settled. The different strains' stresses disagree too much to give reliable elastic constants."]}, "run_times": {"this_calculation": ["r²SCAN+D3 relaxation in a fixed cell for the elastic constants, 7 runs (36 atoms, 432 k-points, spin-polarised): from 18 min (4 steps) to 57 min (6 steps) on 16 vCPUs (Intel Xeon), summing to 4.3 h."]}}